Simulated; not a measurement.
{"formula": "Sc3CrAl3Ge2", "space_group": "P-62m", "property": "relaxed structure and formation energy", "method": {"name": "r²SCAN", "program": "dft", "known_error": "On magnetic metals in our tests, it missed measured formation enthalpies by 0.08 eV per atom and volumes by 2% on average. Its competing phases and elements may have used any of our builds. Put on one zero, their energies agreed within 0.13 meV per atom in nine of ten, but about one magnetic run in fifty ended in another state."}, "notes": ["A learned potential took the relaxation's first steps, and DFT finished it. No distortion of lower symmetry was looked for, except any that an order of spins or orbitals brings, so the crystal may be unstable against one.", "The hull is built from a list of measured and predicted phases of these elements, in the same method. Most of those were relaxed by a learned potential and then loosely by DFT, which in a few left the potential's cell as it was.", "In our tests the cohesive energies of 22 transition metals missed by 0.4 eV per atom on average, and a compound carries its elements' errors in proportion.", "The states at the Fermi level are averaged over about 0.1 eV.", "Our list of phases has no other structure of this formula, so none was compared.", "r²SCAN puts the magnetic metals Cr, Fe and Co too low in energy beside many of their compounds, so one that has been made can seem unstable, most of all where that element is among its competing phases. In our tests, the formation energies of CoSb, Co₂P, Zr₂Co, HfCo₂, FeGe, FeSi and Cr₃Si lay about 0.1 to 0.2 eV per atom above measured ones, but those of Pt's alloys with Cr or Fe (CrPt₃, FePt, FePt₃ and Fe₃Pt) lay about as far below.", "A non-collinear magnetic order, of which none was calculated, may be lower.", "r²SCAN can give a metal moments that are too large, or that the real one lacks, and can choose the wrong order."], "caution": "Some of these results are doubtful; see the notes after them.", "values": {"formation_energy_eV_per_atom": -0.618, "energy_above_hull_meV_per_atom": 20, "cohesive_energy_eV_per_atom": 4.41, "band_gap_eV": 0.0, "states_at_fermi_level_per_eV_per_atom": 0.28, "unenhanced_sommerfeld_coefficient_mJ_per_K2_per_mol_of_atoms": 0.65, "density_g_per_cm3": 4.32, "volume_Å3_per_atom": 17.64, "magnetic_order": "antiferromagnetic", "kind_of_order_is_decided_in_this_method": true, "net_moment_μB_per_formula_unit": 0.0, "dimensions_of_bonding": 3, "is_polar": false, "nearest_neighbours_Å": {"Al–Ge": 2.6, "Cr–Al": 2.6, "Sc–Cr": 2.79}, "neighbours": {"Sc": "1 Cr at 2.79 Å, 4 Ge at 2.87 Å, 6 Al (2 at 3.07 and 4 at 3.17 Å) and 4 Sc at 3.49 Å", "Cr": "6 Al at 2.60 Å and 3 Sc at 2.79 Å", "Al": "2 Ge at 2.60 Å, 2 Cr at 2.60 Å, 2 Al at 2.80 Å and 6 Sc (2 at 3.07 and 4 at 3.17 Å)", "Ge": "3 Al at 2.60 Å and 6 Sc at 2.87 Å"}, "shortest_distances_of_other_pairs_Å": {"Ge–Ge": 3.87}, "lowest_mixture_of_other_formulas": [{"formula": "Sc11Al2Ge8", "space_group": "I4/mmm", "share_of_atoms": 0.333, "formation_energy_eV_per_atom": -0.882, "structure_is_from": "the Materials Project"}, {"formula": "ScAl3", "space_group": "Pm-3m", "share_of_atoms": 0.254, "formation_energy_eV_per_atom": -0.481, "structure_is_from": "the Materials Project"}, {"formula": "CrAl", "space_group": "Pm-3m", "share_of_atoms": 0.222, "formation_energy_eV_per_atom": -0.232, "structure_is_by_analogy": true}, {"formula": "ScGe", "space_group": "Cmcm", "share_of_atoms": 0.191, "formation_energy_eV_per_atom": -0.895, "structure_is_from": "the Materials Project"}], "energy_above_that_mixture_meV_per_atom": 20}, "structure": {"cell": {"a": 6.701, "c": 4.082}, "sites": [["Sc", "3f", 0.4165, 0, 0], ["Cr", "1a", 0, 0, 0], ["Al", "3g", 0.7585, 0, 0.5], ["Ge", "2d", "1/3", "2/3", 0.5]], "relaxed_in": "r²SCAN", "before_relaxation": {"source": "a calculated one from the Alexandria database", "space_group": "P-62m", "cell": {"a": 6.712, "c": 4.082}, "sites": [["Sc", "3f", 0.4177, 0, 0], ["Cr", "1a", 0, 0, 0], ["Al", "3g", 0.7607, 0, 0.5], ["Ge", "2d", "1/3", "2/3", 0.5]]}}, "notes_on_the_results": {"notes": ["The formation energy is relative to hcp Sc (ferromagnetic in r²SCAN, unlike the real metal; the moments lower that metal by about 40 meV per Sc atom), antiferromagnetic bcc Cr, fcc Al and diamond Ge.", "In its magnetic order, a distortion shifts atoms by up to 0.03 Å, which is averaged out in the structure that is given.", "It has no gap, as the valence and conduction bands overlap, by at least 0.41 eV."]}, "run_times": {"relaxation_and_ground_state": ["The learned potential PET-OMat, first guess at the structure, which DFT may not use (9 atoms): 8 s on 4 vCPUs (Intel Xeon).", "r²SCAN single point, 10 runs: from 9 s (9 atoms, 243 k-points, light settings) to 41 s (9 atoms, 768 k-points, spin-polarised) on 4 vCPUs (AMD EPYC), summing to 3.4 min.", "r²SCAN single point, 7 runs (spin-polarised): from 18 s (18 atoms, 162 k-points, light settings) to 65 s (36 atoms, 192 k-points) on 16 vCPUs (AMD EPYC), summing to 4.7 min.", "r²SCAN relaxation, 3 runs (spin-polarised): from 13 s (9 atoms, 324 k-points, 5 steps) to 41 s (36 atoms, 72 k-points, 4 steps) on 16 vCPUs (AMD EPYC), summing to 81 s.", "r²SCAN single point with band energies, 3 runs (36 atoms, 192 k-points, spin-polarised): from 67 s (bands at 15 k-points) to 2.5 min (bands at 79 k-points) on 16 vCPUs (AMD EPYC), summing to 5.4 min.", "Together these used 3.3 vCPU-hours."]}}